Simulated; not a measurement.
{"formula": "Li2Fe2NpO6", "space_group": "C2/m", "property": "Mössbauer parameters", "of": {"nucleus": "237Np"}, "method": {"name": "r²SCAN", "program": "dft", "known_error": "In our tests its isomer shifts missed 6 measured ones by 6 mm/s on average, of a range of 92."}, "notes": ["The parameters are for atoms at rest. They are calculated with harder PAW data than usual. Velocities are for the γ ray of 59.54 keV. They are calculated without the U, on the structure and in the magnetic order that r²SCAN+U gave. The coupling is eQVzz, for the ground level's tabulated quadrupole moment Q of +3886 mb (Stone, IAEA, INDC(NDS)-0833, 2021).", "The isomer shift is against NpAl₂, from the density at the nucleus by a straight line that is fitted to the measured shifts of 6 sites. So few sites, of which only one is in a metal, make the known error itself unsure. The one of Np(VI) was missed by 16 mm/s when it was left out of the fit. We haven't compared this nucleus's calculated couplings with measured ones.", "Spin–orbit coupling is left out, which can move the gradients at and beside Np. In our tests it moved some heavy elements' by next to nothing, and Bi's in Bi₂Se₃ by over half.", "The gradients are those of the magnetic state, whose order, uneven filling of the orbitals or slight distortion can give a site a gradient or an asymmetry that the structure's symmetry forbids.", "The remaining notes are on the crystal's structure and ground state.", "The ground state's moments on neptunium are the spins alone, without the orbital moments that spin–orbit coupling brings. The real moments on neptunium, and their order, may be quite different, or they may vanish.", "In our tests on oxides, the gap in r²SCAN with a U missed measured ones by 0.5 eV on average, and was about as often too wide as too narrow.", "r²SCAN+U can choose the wrong magnetic order, or give one to a crystal that really has none."], "caution": "The crystal's structure or ground state is in some doubt; see the notes after the results.", "structure": {"cell": {"a": 5.741, "b": 8.767, "c": 5.496, "beta": 116.43}, "sites": [["Li", "4g", 0, 0.3455, 0], ["Fe", "4h", 0, 0.1792, 0.5], ["Np", "2a", 0, 0, 0], ["O", "4i", 0.2217, 0, 0.7817], ["O", "8j", 0.2161, 0.1767, 0.2476]], "relaxed_in": "r²SCAN+U (U = 2.5 eV on Fe and 1 eV on Np)", "starting_structure": "a calculated one from the Alexandria database"}, "values": {"sites": {"Np": {"isomer_shift_mm_per_s": -54, "quadrupole_coupling_mm_per_s": null}}}, "ground_state": {"method": "r²SCAN+U", "program": "dft", "energy_above_hull_meV_per_atom": 188, "magnetic_order": "antiferromagnetic"}, "notes_on_the_results": {"notes": ["At Np the calculation gives a quadrupole coupling eQVzz of +56.03 mm/s, from Vzz = +28.6 at 51° to its shortest bond (to O) and η = 0.61, with Vzz in 10²¹ V/m².", "No quadrupole coupling is given as a value, since the f shell may be partly filled, and this calculation can't be relied on for which of its orbitals are filled.", "No hyperfine field is given, since at Np it usually comes mostly from the 5f electrons' orbital moment, which needs spin–orbit coupling.", "The remaining notes are on the crystal's structure and ground state.", "The electrons with a U may settle in several states, and this is the lowest that a search found in this cell."]}, "run_times": {"this_property": ["r²SCAN single point (22 atoms, 48 k-points, spin-polarised): 84 s on 4 vCPUs (Intel Xeon).", "r²SCAN single point (22 atoms, 176 k-points, spin-polarised): 64 s on 16 vCPUs (Intel Xeon).", "r²SCAN single point with electric field gradients (22 atoms, 176 k-points, spin-polarised, 800 eV cutoff): 2.1 min on 16 vCPUs (Intel Xeon).", "Together these used 56 vCPU-minutes."]}}